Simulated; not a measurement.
{"formula": "HgCd3Se4", "space_group": "P-43m", "property": "vacancy", "of": {"defect": "Cd vacancy", "charge": 0}, "method": {"name": "r²SCAN+rVV10 supercell, relaxed in a fixed cell", "program": "dft", "known_error": "In 25 pure metals the vacancy's energy was 0.3 eV from the measured one on average and up to 1.1 eV off, and five vacancies other than O's in compounds with a gap were 0.2 to 1.1 eV too low; no alloy or metallic compound was checked, and of magnetic compounds only two oxides, whose O vacancies were 0.3 and 0.9 eV too high."}, "notes": ["It is in a supercell of 64 atoms that repeats every 12.2 Å.", "In the compound the chemical potential of Cd is at most its element's, and wherever it is lower, the vacancy costs less by as much.", "Only the neutral defect was calculated, though in a crystal with a gap a charged one may cost less.", "The values leave out spin–orbit coupling.", "The remaining notes are on the crystal's structure and ground state.", "Without spin–orbit coupling, a narrow gap in r²SCAN+rVV10 of a compound of Sb, Te, Hg or Tl can be too wide as well as too narrow.", "With spin–orbit coupling a gap in r²SCAN+rVV10 is usually too narrow, so it needn't be nearer the real one than the gap without."], "caution": "Some of these results are doubtful; see the notes after them.", "values": {"formation_energy_with_its_atom_put_in_its_element_eV": 3.2, "element_as": "hcp Cd (space group P6_3/mmc)", "change_of_net_moment_muB": 0.0}, "structure": {"cell": {"a": 6.112}, "sites": [["Hg", "1a", 0, 0, 0], ["Cd", "3c", 0, 0.5, 0.5], ["Se", "4e", 0.2516, 0.2516, 0.2516]], "relaxed_in": "r²SCAN+rVV10", "starting_structure": "a calculated one from the Alexandria database"}, "ground_state": {"method": "r²SCAN+rVV10", "program": "dft", "energy_above_hull_meV_per_atom": 9, "magnetic_order": "none"}, "notes_on_the_results": {"notes": ["With no atom moved, it would take 3.93 eV in a run without spin, and perhaps far less with spin.", "Relaxing moves the nearest atoms: 4 Se by 0.26 to 0.68 Å inwards. The only distance that shortens by 0.4 Å or more, to under 3.6 Å, is Se–Se, from 4.29 to 2.41 Å.", "The crystal's gap in r²SCAN+rVV10 is 0.56 eV, and the vacancy leaves no level deep in it, and no free electrons or holes.", "A learned potential (PET-OMat) gave DFT its first guess, and found no other low minimum by pushing the atoms around this vacancy. Two further starting structures for DFT had a new bond between two of the vacancy's anions. One of those gave the lowest form. Also relaxed: the same site from its first guess, 0.18 eV higher (its largest move is Se's 0.30 Å); the same site from a starting structure with bonded anions, 0.36 eV higher (its largest move is Se's 0.96 Å and its shortest new contact is Se–Se at 2.41 Å)."]}, "run_times": {"this_property": ["The learned potential PET-OMat, relaxations of a supercell with a vacancy (63 atoms, 1 defect position): 31 s on 16 vCPUs (AMD EPYC).", "r²SCAN+rVV10 relaxation in a fixed cell, 4 runs (2×2×2 k-mesh): from 3.0 min (63 atoms, 8 steps) to 6.8 min (64 atoms, 6 steps) on 4 vCPUs, summing to 19 min.", "r²SCAN+rVV10 relaxation in a fixed cell (63 atoms, 2×2×2 k-mesh, 6 steps): 86 s on 16 vCPUs (AMD EPYC).", "r²SCAN+rVV10 single point, 10 runs: from 11 s (8 atoms, 6×6×6 k-mesh) to 8.5 min (63 atoms, 2×2×2 k-mesh, spin-polarised) on 4 vCPUs, summing to 31 min.", "r²SCAN+rVV10 single point (63 atoms, 2×2×2 k-mesh, spin-polarised): 91 s on 16 vCPUs (Intel Xeon).", "r²SCAN+rVV10 single point (63 atoms, 3×3×3 k-mesh): 6 s on one H100 GPU.", "Together these used 4.3 vCPU-hours and 6 s of an H100.", "Its runs, timed or not, include those on the perfect crystal, but not any shared ones behind its element's energy."]}}